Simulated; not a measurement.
{"material": "LaNi₃ on InGaAs₂(001)", "family": "metallic compounds on III–V and II–VI semiconductors", "design": {"semiconductor": "InGaAs2", "face": "(001)", "contact": "LaNi3"}, "name": "LaNi₃ on InGaAs₂(001)", "semiconductor": "InGaAs2", "semiconductor_face": "(001)", "contact": "LaNi3", "contact_structure": "relaxed from COD 1539220", "contact_space_group": "R-3m", "spin": "none, so any magnetic order is left out", "terminating_element": null, "segregated_element": null, "method": "Periodic cells of alternating semiconductor and contact, each with two interfaces and its own orientation of the contact, which takes the strain. The learned potential PET-MAD chose each cell's endings and arrangement. Our DFT code then relaxed all but the semiconductor's middle in r²SCAN (PAW, 480 eV). A barrier joins r²SCAN's Fermi level to the bulk's HSE06 band edges through the electrostatic potential in that middle, with spin–orbit coupling in the valence edge. It and the interface energy are means of the cell's two interfaces. The interface energy is against the bulk semiconductor and the strained contact, whose strain energy is the learned potential's, at the chemical potentials given, which are in the middle of any range that is left free, and against the pure element for any added atoms. That with no reservoir has each cell at the potentials that favour it least, of those that the two crystals allow with the difference between the two mixed elements held as given. A relaxation has settled once its forces are under 0.12 eV/Å and the next step promises under 0.03 eV, or once they are under 0.35 eV/Å and two steps have gained under 0.03 eV.", "check_against_measurements": {"summary": "This method failed its comparison with measurements on such contacts. Against 47 published barriers of cleanly laid contacts on III–V crystals, nearly all pure metals and two on an antimony-covered face, it was 0.30 eV off (root mean square), and 0.19 eV too low on average. The difference between two contacts on one crystal was 0.22 eV off, which is worse than the 0.17 eV of predicting none, though the difference between two semiconductors under one metal did beat that. These compounds, the ordered alloys and interface energies are unchecked. So these values are this method's, and aren't known to be a real contact's.", "properties": {}}, "notes": ["arsenic's chemical potential is against its layers as r²SCAN relaxed them, which lie much further apart than in grey arsenic", "every interface is clean and at 0 K; the search lets the outer 3 to 4 Å of each crystal mix, which for a reactive metal can take up most or all of the contact, as that may be only 11 Å thick", "the search is short and can miss the lowest arrangement, and the barriers have no image lowering or band bending", "the k-mesh is shifted to leave out the zone's centre, so states at a band's very edge aren't sampled; a negative barrier means that the Fermi level lies in the band, and its size is rough", "VASP supplied the band edges' small steps from the k-mesh to the true extrema, and the spin–orbit shift", "the two mixed elements' chemical potentials differ as the energies of formation of InAs and GaAs do, or as nearly as the contact allows", "InGaAs₂ is an ordered crystal, which stands for the alloy with equal parts"], "caution": "Some of these results are doubtful; see the notes after them.", "electron_barrier_eV": -0.46, "hole_barrier_eV": 0.98, "hse06_band_gap_eV": 0.52, "interface_energy_J_per_m2": -1.59, "interface_energy_with_no_reservoir_J_per_m2": -1.0, "values_are": "means over the cells", "cells_without_a_result": 0, "barrier_standard_error_eV": 0.44, "barrier_standard_error_is": "from the difference between a cell's two interfaces", "chemical_potentials_against_the_elements_eV": {"In": -0.36, "Ga": -0.49, "As": -0.36, "La": -0.52, "Ni": -0.17}, "cells": [{"contact_face": "(0001)", "contact_strains_percent": [-0.5, -4.3], "area_angstrom2": 103.5, "formula": "As55Ga25In24La42Ni95", "electron_barrier_eV": -0.46, "hole_barrier_eV": 0.98, "interface_energy_J_per_m2": -1.59, "rough_electron_barriers_at_the_semiconductors_upper_and_lower_faces_from_the_field_in_its_middle_eV": [-0.9, -0.02], "k_mesh": [4, 2, 1], "largest_force_eV_per_angstrom": 0.075, "relaxation_settled": true, "thickest_mixed_layer_angstrom": 4.7, "contact_atoms": 137, "contact_atoms_over_3.6_angstrom_from_the_semiconductors": 98, "structure_from_the_learned_potential": {"lattice_angstrom": [[-8.308, 0.0, 0.0], [-4.154, -12.462, 0.0], [-2.76, 1.821, 47.156]], "species": ["Ni", "Ni", "Ni", "Ni", "Ni", "Ni", "Ni", "Ni", "Ni", "Ni", "Ni", "Ni", "Ni", "Ni", "Ni", "Ni", "La", "La", "As", "La", "Ni", "La", "Ni", "Ni", "Ni", "La", "La", "As", "As", "As", "La", "La", "As", "La", "As", "As", "La", "La", "In", "In", "In", "In", "In", "In", "As", "As", "As", "As", "As", "As", "Ga", "Ga", "Ga", "Ga", "Ga", "Ga", "As", "As", "As", "As", "As", "As", "In", "In", "In", "In", "In", "In", "As", "As", "As", "As", "As", "As", "Ga", "Ga", "Ga", "Ga", "Ga", "Ga", "As", "As", "As", "As", "As", "As", "In", "In", "In", "In", "In", "In", "As", "As", "As", "As", "As", "As", "Ga", "Ga", "Ga", "Ga", "Ga", "Ga", "As", "As", "As", "As", "As", "As", "In", "In", "In", "In", "In", "In", "As", "As", "As", "As", "As", "As", "Ga", "Ga", "Ga", "Ga", "Ga", "La", "La", "La", "La", "La", "La", "As", "As", "As", "As", "As", "As", "Ni", "Ni", "Ni", "Ni", "Ni", "Ga", "Ga", "La", "La", "La", "La", "La", "Ni", "Ni", "Ni", "Ni", "Ni", "Ni", "Ni", "Ni", "Ni", "Ni", "Ni", "Ni", "Ni", "Ni", "Ni", "Ni", "Ni", "Ni", "Ni", "Ni", "La", "La", "La", "La", "La", "Ni", "Ni", "Ni", "Ni", "Ni", "Ni", "Ni", "Ni", "Ni", "Ni", "Ni", "Ni", "Ni", "Ni", "Ni", "Ni", "Ni", "Ni", "Ni", "Ni", "La", "La", "La", "La", "La", "Ni", "Ni", "Ni", "Ni", "Ni", "La", "La", "La", "La", "La", "Ni", "Ni", "Ni", "Ni", "Ni", "Ni", "Ni", "Ni", "Ni", "Ni", "Ni", "Ni", "Ni", "Ni", "Ni", "Ni", "Ni", "Ni", "Ni", "Ni", "La", "La", "La", "La", "La", "Ni", "Ni", "Ni", "Ni", "Ni"], "cartesian_positions_angstrom": [[-1.629, -3.265, -17.873], [-7.821, -1.949, -17.799], [-7.808, -11.901, -17.727], [-3.734, -7.047, -17.707], [-3.663, -1.962, -17.691], [-7.88, -6.954, -17.705], [-5.819, -5.772, -17.696], [-3.618, -9.483, -17.669], [-7.833, -4.533, -17.676], [-7.788, -9.355, -17.657], [-11.98, -11.926, -17.625], [-3.746, -4.481, -17.655], [-5.746, -0.725, -17.629], [-5.713, -10.565, -17.606], [-9.906, -8.247, -17.582], [-5.764, -8.129, -16.898], [-10.233, -5.846, -16.036], [-9.635, -10.966, -15.948], [-8.586, -3.131, -15.947], [-5.565, -3.14, -15.859], [-2.618, -3.202, -15.782], [-1.91, -0.221, -15.679], [-4.712, -6.11, -15.683], [-7.402, -0.957, -15.677], [-6.793, -9.896, -15.584], [-4.119, -9.007, -14.992], [-7.248, -7.198, -14.831], [-3.378, -2.386, -13.838], [-11.796, -12.216, -13.726], [-7.608, -10.571, -13.51], [-4.085, -5.196, -13.006], [-8.855, -2.657, -13.038], [-9.714, -6.591, -12.949], [-4.98, -0.492, -12.428], [-5.51, -7.854, -12.121], [-6.367, -3.644, -11.821], [-5.218, -11.069, -11.561], [-8.24, -8.576, -11.127], [-3.102, -8.185, -11.066], [-1.754, -4.969, -10.458], [-2.19, -1.774, -10.261], [-6.084, -5.767, -10.19], [-10.487, -10.984, -9.959], [-6.541, -1.702, -9.873], [-8.28, -6.222, -8.825], [-3.871, -6.164, -8.857], [-8.065, -10.509, -8.873], [-4.421, -10.45, -8.682], [-4.248, -2.058, -8.631], [-8.585, -2.066, -8.399], [-8.271, -8.413, -7.391], [-8.271, -4.212, -7.224], [-4.107, -8.342, -7.37], [-4.09, -4.172, -7.311], [-4.166, 0.009, -7.276], [-0.09, 0.069, -7.153], [-10.344, -8.313, -5.993], [-2.053, -4.182, -5.908], [-6.201, -8.283, -5.993], [-6.172, -4.179, -5.938], [-6.251, 0.019, -5.917], [-2.156, 0.014, -5.852], [-10.385, -10.385, -4.323], [-2.077, -6.231, -4.323], [-6.231, -10.385, -4.323], [-6.231, -6.231, -4.323], [-6.231, -2.077, -4.323], [-2.077, -2.077, -4.323], [-8.308, -10.385, -2.726], [-8.308, -6.231, -2.726], [-4.154, -10.385, -2.726], [-4.154, -6.231, -2.726], [-4.154, -2.077, -2.726], [-8.308, -2.077, -2.726], [-8.308, -8.308, -1.363], [-8.308, -4.154, -1.363], [-4.154, -8.308, -1.363], [-4.154, -4.154, -1.363], [-4.154, 0.0, -1.363], [0.0, 0.0, -1.363], [-10.385, -8.308, 0.0], [-2.077, -4.154, 0.0], [-6.231, -8.308, 0.0], [-6.231, -4.154, 0.0], [-6.231, 0.0, 0.0], [-2.077, 0.0, 0.0], [-10.385, -10.385, 1.597], [-2.077, -6.231, 1.597], [-6.231, -10.385, 1.597], [-6.231, -6.231, 1.597], [-6.231, -2.077, 1.597], [-2.077, -2.077, 1.597], [-8.308, -10.385, 3.195], [-8.308, -6.231, 3.195], [-4.154, -10.385, 3.195], [-4.154, -6.231, 3.195], [-4.154, -2.077, 3.195], [-8.308, -2.077, 3.195], [-8.308, -8.308, 4.557], [-8.308, -4.154, 4.557], [-4.154, -8.308, 4.557], [-4.154, -4.154, 4.557], [-4.154, 0.0, 4.557], [0.0, 0.0, 4.557], [-10.379, -8.34, 5.954], [-2.078, -4.142, 5.935], [-6.233, -8.292, 5.94], [-6.235, -4.146, 5.996], [-6.237, -0.049, 5.936], [-2.068, -0.004, 5.971], [-10.328, -6.228, 7.474], [-10.381, -10.451, 7.488], [-6.224, -10.353, 7.498], [-6.345, -6.248, 7.544], [-2.02, -2.094, 7.547], [-6.352, -2.06, 7.588], [-4.154, -6.265, 9.141], [-4.178, -2.032, 9.203], [-4.138, -10.38, 9.21], [-8.302, -10.441, 9.204], [-8.358, -6.108, 9.269], [-8.345, -2.204, 9.349], [-3.244, -4.148, 10.254], [-8.882, -8.268, 10.252], [-0.596, -0.045, 10.328], [-3.347, -8.324, 10.328], [-3.348, 0.007, 10.426], [-6.163, -6.215, 11.516], [-6.119, -2.219, 11.712], [-10.134, -10.48, 11.999], [-10.259, -6.185, 12.042], [-1.93, -2.189, 12.109], [-6.032, -10.273, 12.154], [-8.027, -0.089, 12.788], [-8.095, -8.152, 12.8], [-4.172, -4.241, 12.864], [-3.925, -8.309, 12.89], [-8.113, -4.325, 12.906], [-3.94, -0.024, 12.972], [-8.094, -2.143, 13.994], [-8.034, -6.2, 14.652], [-8.3, -11.159, 14.994], [-4.568, -9.239, 15.002], [-4.58, -3.65, 15.082], [-6.941, -9.143, 15.098], [-6.955, -3.909, 15.127], [-5.152, -6.459, 15.179], [-5.509, -12.025, 15.381], [-5.69, -1.036, 15.373], [-10.015, -8.708, 15.342], [-1.751, -3.986, 15.449], [-7.732, -7.593, 16.845], [-7.835, -2.615, 16.98], [-9.854, -6.393, 16.962], [-7.77, -5.181, 16.974], [-9.86, -11.323, 17.019], [-3.644, -10.184, 17.045], [-3.672, -2.596, 17.096], [-3.628, -0.129, 17.108], [-5.674, -8.927, 17.093], [-7.797, -10.123, 17.097], [-1.58, -1.457, 17.164], [-3.614, -7.677, 17.082], [-3.641, -5.12, 17.104], [-5.713, -3.855, 17.136], [-7.766, -0.181, 17.227], [-2.867, -6.406, 19.032], [-7.155, -3.88, 19.047], [-2.947, -1.396, 19.118], [-11.177, -11.3, 19.093], [-7.076, -8.814, 19.038], [-9.836, -8.861, 18.976], [-5.693, -6.376, 18.941], [-1.577, -3.924, 19.026], [-5.732, -1.39, 19.027], [-5.715, -11.378, 19.022], [-4.358, -3.846, 19.119], [-8.515, -1.494, 19.142], [-8.535, -11.367, 19.114], [-4.328, -8.934, 19.102], [-8.476, -6.407, 19.021], [-3.636, -5.154, 21.054], [-7.796, -2.667, 21.117], [-3.639, -0.147, 21.106], [-3.635, -10.13, 21.104], [-7.785, -7.627, 21.062], [-3.627, -7.631, 21.049], [-7.79, -5.152, 21.052], [-3.646, -2.642, 21.112], [-7.791, -0.152, 21.081], [-7.785, -10.107, 21.065], [-9.863, -6.394, 21.08], [-5.733, -3.903, 21.091], [-1.571, -1.404, 21.14], [-9.871, -11.363, 21.14], [-5.716, -8.874, 21.087], [-9.868, -8.876, 22.49], [-5.711, -6.397, 22.467], [-1.568, -3.907, 22.499], [-5.724, -1.399, 22.513], [-5.722, -11.362, 22.508], [-2.954, -6.395, 23.25], [-7.12, -3.913, 23.264], [-2.97, -1.394, 23.281], [-11.27, -11.362, 23.282], [-7.111, -8.872, 23.262], [-4.369, -3.908, 24.024], [-8.516, -1.4, 24.048], [-8.514, -11.361, 24.068], [-4.351, -8.874, 24.051], [-8.501, -6.395, 24.026], [-4.357, -6.393, 25.411], [-8.522, -3.904, 25.417], [-4.371, -1.401, 25.431], [-4.356, -11.356, 25.429], [-8.504, -8.876, 25.439], [-10.59, -7.624, 25.468], [-6.442, -5.147, 25.472], [-2.293, -2.656, 25.403], [-6.449, -0.138, 25.45], [-6.44, -10.111, 25.451], [-2.295, -5.154, 25.449], [-6.456, -2.664, 25.429], [-2.287, -0.145, 25.463], [-10.584, -10.122, 25.495], [-6.431, -7.644, 25.484], [-9.823, -8.834, 27.462], [-5.647, -6.399, 27.462], [-1.6, -3.865, 27.418], [-5.807, -1.423, 27.399], [-5.707, -11.3, 27.44], [-8.511, -11.393, 27.606], [-4.338, -8.878, 27.555], [-8.5, -6.38, 27.474], [-4.391, -3.894, 27.505], [-8.532, -1.382, 27.558], [-3.051, -6.39, 27.474], [-7.189, -3.865, 27.459], [-2.945, -1.463, 27.395], [-11.328, -11.383, 27.479], [-7.158, -8.932, 27.492]]}, "structure_relaxed_in_r2scan": {"lattice_angstrom": [[-8.308, 0.0, 0.0], [-4.154, -12.462, 0.0], [-2.771, 1.814, 47.231]], "species": ["Ni", "Ni", "Ni", "Ni", "Ni", "Ni", "Ni", "Ni", "Ni", "Ni", "Ni", "Ni", "Ni", "Ni", "Ni", "Ni", "La", "La", "As", "La", "Ni", "La", "Ni", "Ni", "Ni", "La", "La", "As", "As", "As", "La", "La", "As", "La", "As", "As", "La", "La", "In", "In", "In", "In", "In", "In", "As", "As", "As", "As", "As", "As", "Ga", "Ga", "Ga", "Ga", "Ga", "Ga", "As", "As", "As", "As", "As", "As", "In", "In", "In", "In", "In", "In", "As", "As", "As", "As", "As", "As", "Ga", "Ga", "Ga", "Ga", "Ga", "Ga", "As", "As", "As", "As", "As", "As", "In", "In", "In", "In", "In", "In", "As", "As", "As", "As", "As", "As", "Ga", "Ga", "Ga", "Ga", "Ga", "Ga", "As", "As", "As", "As", "As", "As", "In", "In", "In", "In", "In", "In", "As", "As", "As", "As", "As", "As", "Ga", "Ga", "Ga", "Ga", "Ga", "La", "La", "La", "La", "La", "La", "As", "As", "As", "As", "As", "As", "Ni", "Ni", "Ni", "Ni", "Ni", "Ga", "Ga", "La", "La", "La", "La", "La", "Ni", "Ni", "Ni", "Ni", "Ni", "Ni", "Ni", "Ni", "Ni", "Ni", "Ni", "Ni", "Ni", "Ni", "Ni", "Ni", "Ni", "Ni", "Ni", "Ni", "La", "La", "La", "La", "La", "Ni", "Ni", "Ni", "Ni", "Ni", "Ni", "Ni", "Ni", "Ni", "Ni", "Ni", "Ni", "Ni", "Ni", "Ni", "Ni", "Ni", "Ni", "Ni", "Ni", "La", "La", "La", "La", "La", "Ni", "Ni", "Ni", "Ni", "Ni", "La", "La", "La", "La", "La", "Ni", "Ni", "Ni", "Ni", "Ni", "Ni", "Ni", "Ni", "Ni", "Ni", "Ni", "Ni", "Ni", "Ni", "Ni", "Ni", "Ni", "Ni", "Ni", "Ni", "La", "La", "La", "La", "La", "Ni", "Ni", "Ni", "Ni", "Ni"], "cartesian_positions_angstrom": [[-1.618, -3.247, -17.885], [-7.814, -1.944, -17.831], [-7.826, -11.886, -17.766], [-3.735, -7.047, -17.721], [-3.67, -1.958, -17.726], [-7.861, -6.954, -17.728], [-5.81, -5.78, -17.721], [-3.627, -9.47, -17.668], [-7.821, -4.531, -17.702], [-7.779, -9.346, -17.661], [-11.977, -11.921, -17.678], [-3.735, -4.481, -17.697], [-5.739, -0.723, -17.667], [-5.71, -10.547, -17.625], [-9.905, -8.245, -17.642], [-5.758, -8.126, -16.907], [-10.197, -5.841, -16.032], [-9.671, -10.934, -15.987], [-8.569, -3.113, -15.972], [-5.548, -3.172, -15.869], [-2.631, -3.162, -15.826], [-1.924, -0.228, -15.702], [-4.72, -6.129, -15.685], [-7.391, -0.926, -15.73], [-6.757, -9.872, -15.568], [-4.098, -9.008, -14.956], [-7.219, -7.17, -14.842], [-3.374, -2.39, -13.829], [-11.887, -12.224, -13.754], [-7.65, -10.57, -13.546], [-4.118, -5.201, -13.024], [-8.85, -2.73, -13.082], [-9.698, -6.494, -12.947], [-5.087, -0.465, -12.529], [-5.519, -7.92, -12.06], [-6.396, -3.716, -11.752], [-5.27, -11.117, -11.543], [-8.351, -8.638, -11.241], [-3.144, -8.149, -10.803], [-1.754, -4.988, -10.432], [-2.18, -1.865, -10.278], [-6.102, -5.838, -10.147], [-10.452, -11.021, -10.1], [-6.498, -1.677, -9.898], [-8.314, -6.237, -8.763], [-3.886, -6.13, -8.754], [-8.062, -10.478, -8.838], [-4.368, -10.455, -8.68], [-4.214, -2.071, -8.593], [-8.549, -2.079, -8.413], [-8.275, -8.428, -7.383], [-8.279, -4.198, -7.227], [-4.11, -8.342, -7.377], [-4.115, -4.14, -7.266], [-4.145, 0.024, -7.3], [-0.06, 0.048, -7.176], [-10.347, -8.318, -5.972], [-2.058, -4.174, -5.878], [-6.201, -8.29, -5.969], [-6.195, -4.168, -5.901], [-6.229, 0.017, -5.908], [-2.135, 0.013, -5.853], [-10.385, -10.385, -4.323], [-2.077, -6.231, -4.323], [-6.231, -10.385, -4.323], [-6.231, -6.231, -4.323], [-6.231, -2.077, -4.323], [-2.077, -2.077, -4.323], [-8.308, -10.385, -2.726], [-8.308, -6.231, -2.726], [-4.154, -10.385, -2.726], [-4.154, -6.231, -2.726], [-4.154, -2.077, -2.726], [-8.308, -2.077, -2.726], [-8.308, -8.308, -1.363], [-8.308, -4.154, -1.363], [-4.154, -8.308, -1.363], [-4.154, -4.154, -1.363], [-4.154, 0.0, -1.363], [0.0, 0.0, -1.363], [-10.385, -8.308, 0.0], [-2.077, -4.154, 0.0], [-6.231, -8.308, 0.0], [-6.231, -4.154, 0.0], [-6.231, 0.0, 0.0], [-2.077, 0.0, 0.0], [-10.385, -10.385, 1.597], [-2.077, -6.231, 1.597], [-6.231, -10.385, 1.597], [-6.231, -6.231, 1.597], [-6.231, -2.077, 1.597], [-2.077, -2.077, 1.597], [-8.308, -10.385, 3.195], [-8.308, -6.231, 3.195], [-4.154, -10.385, 3.195], [-4.154, -6.231, 3.195], [-4.154, -2.077, 3.195], [-8.308, -2.077, 3.195], [-8.308, -8.308, 4.557], [-8.308, -4.154, 4.557], [-4.154, -8.308, 4.557], [-4.154, -4.154, 4.557], [-4.154, 0.0, 4.557], [0.0, 0.0, 4.557], [-10.38, -8.349, 5.951], [-2.081, -4.139, 5.923], [-6.238, -8.284, 5.913], [-6.245, -4.147, 5.962], [-6.242, -0.058, 5.911], [-2.071, -0.002, 5.954], [-10.325, -6.231, 7.486], [-10.374, -10.482, 7.508], [-6.214, -10.338, 7.501], [-6.342, -6.242, 7.54], [-2.03, -2.086, 7.56], [-6.363, -2.072, 7.587], [-4.154, -6.25, 9.109], [-4.196, -2.046, 9.171], [-4.143, -10.398, 9.182], [-8.284, -10.455, 9.179], [-8.356, -6.08, 9.247], [-8.36, -2.26, 9.328], [-3.254, -4.136, 10.193], [-8.834, -8.284, 10.214], [-0.547, -0.066, 10.296], [-3.382, -8.329, 10.308], [-3.376, -0.018, 10.416], [-6.134, -6.2, 11.522], [-6.089, -2.232, 11.737], [-10.116, -10.468, 12.066], [-10.222, -6.177, 11.996], [-1.925, -2.217, 12.122], [-6.028, -10.259, 12.195], [-8.022, -0.082, 12.754], [-8.079, -8.134, 12.758], [-4.138, -4.265, 12.854], [-3.919, -8.282, 12.863], [-8.125, -4.35, 12.884], [-3.935, -0.035, 12.968], [-8.089, -2.137, 13.92], [-8.063, -6.216, 14.612], [-8.305, -11.147, 14.971], [-4.521, -9.223, 14.989], [-4.573, -3.639, 15.059], [-6.912, -9.137, 15.084], [-6.954, -3.896, 15.102], [-5.162, -6.459, 15.166], [-5.483, -12.043, 15.355], [-5.694, -1.018, 15.359], [-9.984, -8.68, 15.284], [-1.751, -3.984, 15.386], [-7.717, -7.586, 16.833], [-7.826, -2.59, 16.944], [-9.844, -6.38, 16.928], [-7.759, -5.169, 16.961], [-9.844, -11.3, 16.998], [-3.62, -10.169, 17.048], [-3.663, -2.588, 17.083], [-3.623, -0.123, 17.092], [-5.657, -8.933, 17.074], [-7.774, -10.118, 17.072], [-1.573, -1.452, 17.166], [-3.606, -7.673, 17.059], [-3.633, -5.106, 17.075], [-5.708, -3.846, 17.11], [-7.758, -0.156, 17.254], [-2.859, -6.404, 19.021], [-7.152, -3.882, 19.039], [-2.949, -1.372, 19.118], [-11.149, -11.274, 19.098], [-7.054, -8.811, 19.035], [-9.818, -8.854, 18.938], [-5.697, -6.374, 18.9], [-1.578, -3.911, 18.994], [-5.734, -1.393, 19.014], [-5.708, -11.365, 19.005], [-4.388, -3.847, 19.113], [-8.511, -1.498, 19.149], [-8.528, -11.377, 19.116], [-4.336, -8.925, 19.109], [-8.472, -6.396, 19.014], [-3.63, -5.148, 21.04], [-7.791, -2.67, 21.115], [-3.638, -0.145, 21.112], [-3.63, -10.123, 21.106], [-7.782, -7.626, 21.046], [-3.62, -7.627, 21.043], [-7.788, -5.147, 21.044], [-3.643, -2.643, 21.105], [-7.792, -0.144, 21.076], [-7.781, -10.101, 21.063], [-9.857, -6.388, 21.072], [-5.731, -3.906, 21.104], [-1.566, -1.401, 21.147], [-9.863, -11.36, 21.149], [-5.71, -8.87, 21.104], [-9.866, -8.87, 22.498], [-5.711, -6.395, 22.47], [-1.568, -3.906, 22.507], [-5.726, -1.394, 22.526], [-5.725, -11.363, 22.524], [-2.952, -6.391, 23.253], [-7.118, -3.91, 23.278], [-2.972, -1.396, 23.289], [-11.268, -11.357, 23.302], [-7.111, -8.868, 23.275], [-4.371, -3.909, 24.032], [-8.514, -1.399, 24.065], [-8.516, -11.354, 24.089], [-4.347, -8.869, 24.058], [-8.497, -6.39, 24.044], [-4.357, -6.389, 25.435], [-8.522, -3.904, 25.442], [-4.371, -1.4, 25.434], [-4.359, -11.362, 25.458], [-8.504, -8.874, 25.457], [-10.591, -7.625, 25.489], [-6.444, -5.146, 25.499], [-2.294, -2.658, 25.429], [-6.449, -0.141, 25.484], [-6.434, -10.107, 25.482], [-2.291, -5.152, 25.479], [-6.456, -2.663, 25.465], [-2.291, -0.15, 25.484], [-10.592, -10.115, 25.529], [-6.428, -7.645, 25.506], [-9.821, -8.811, 27.494], [-5.652, -6.391, 27.485], [-1.594, -3.862, 27.448], [-5.763, -1.412, 27.428], [-5.731, -11.327, 27.461], [-8.528, -11.378, 27.673], [-4.354, -8.881, 27.6], [-8.501, -6.383, 27.523], [-4.386, -3.892, 27.562], [-8.533, -1.396, 27.617], [-3.045, -6.401, 27.505], [-7.194, -3.882, 27.494], [-2.965, -1.455, 27.421], [-11.34, -11.397, 27.509], [-7.175, -8.932, 27.523]]}}], "notes_on_the_results": {"notes": ["in cell 1 the two interfaces together are rich in the semiconductor's anions, as the search could choose among a face's endings and add atoms; a real contact with fewer to draw on could have another barrier", "at electron barriers under 0.17 eV the Fermi level is inside r²SCAN's own conduction band, whose electrons may hold the barrier up", "in its cell the two crystals have mixed, so the interface isn't abrupt: the barrier there is that of the mixed layer found, and not of the contact's own crystal and face, and the interface energy includes the heat of that reaction, as far as this thin cell and short search let it go", "the search could add or remove atoms at the chemical potentials given, as if from a reservoir, and the interface energy includes what that gained; had the two crystals been their only source, with pure elements left over or the alloy's proportions shifted, the same cells would give −1.00 J/m², or less if those elements reacted in turn", "along (001) this ordered alloy is a stack of pure planes, and the search tried only three of each face's four endings, so which parent compound's layer meets the contact, and a surplus of up to a plane, may come from that limit or from only a slight preference", "the calculated gap is 0.2 to 0.4 eV narrower than the measured one"]}, "run_times": ["structure search with the learned potential PET-MAD, 2 runs (237 to 241 atoms): 1,282 to 1,387 s each on 16 vCPUs (AMD EPYC).", "r²SCAN relaxation in our DFT code (241 atoms): 339 s on 60 vCPUs (AMD EPYC).", "r²SCAN single point in our DFT code (241 atoms): 1,603 s on 60 vCPUs (AMD EPYC)."]}